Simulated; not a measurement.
{"formula": "MnF2", "space_group": "Pbcn", "property": "electronic permittivity and Born charges", "method": {"name": "HSE06 perturbation theory, with the ions held, on the structure from r²SCAN+U (U = 1.7 eV on Mn), in its magnetic order", "program": "dft", "known_error": "In our tests of HSE06 on 15 magnetic insulators, beside four in which it gave no value or didn't finish, the electronic permittivity was typically 6% from the measured one, and no crystal's mean error was much over 10%, except in two compounds of Eu, whose values were 20 and 51% too high."}, "notes": ["The indices and the reflectance, at normal incidence, hold well below the gap and above the vibrations, and the polarisability is by Clausius and Mossotti's relation. A single permittivity is a mean over directions, and the single index and the reflectance follow from the mean electronic permittivity. The principal indices are listed lowest first, and the birefringence is their spread.", "Tensors have x along a and y in the plane of a and b, and a Born tensor is that of the atom at its site's listed position, with a row for each direction of the field.", "The structure's stability wasn't tested in HSE06.", "The remaining notes are on the crystal's structure and ground state.", "In our tests on five chlorides and bromides, the gap in r²SCAN with a U was up to 1.5 eV too narrow. We have tested no fluoride, whose gap may be several eV too narrow.", "r²SCAN+U can choose the wrong magnetic order, or give one to a crystal that really has none."], "values": {"electronic_permittivity": 2.31, "refractive_index": 1.52, "principal_refractive_indices": [1.515, 1.516, 1.526], "birefringence": 0.012, "reflectance_below_the_gap": 0.042, "electronic_polarisability_Å3_per_formula_unit": 2.8, "electronic_permittivity_tensor": [[2.3, 0, 0], [0, 2.29, 0], [0, 0, 2.33]], "born_charges_e": [{"site": "Mn", "mean": 2.35, "tensor": [[2.32, 0, -0.09], [0, 2.32, 0], [-0.06, 0, 2.41]]}, {"site": "F", "mean": -1.17, "tensor": [[-1.16, -0.32, -0.25], [-0.34, -1.16, 0.02], [-0.24, 0.06, -1.21]]}]}, "measured": ["Measured on MnF2 (rutile, P42/mnm): electronic permittivity 2.25 (single crystal, along c, infrared reflectivity).", "Measured on MnF2 (rutile, P42/mnm): refractive index 1.476 (single crystal).", "Measured on MnF2 (P42/mnm): refractive index 1.4 (single crystal, at 6000 nm).", "Measured on MnF2 (P42/mnm): size of the birefringence 0.029 (at 632 nm)."], "structure": {"cell": {"a": 4.956, "b": 5.817, "c": 5.364}, "sites": [["Mn", "4c", 0, 0.1708, 0.25], ["F", "8d", 0.2285, 0.1059, 0.5789]], "relaxed_in": "r²SCAN+U (U = 1.7 eV on Mn)", "starting_structure": "a calculated one from the Materials Project"}, "ground_state": {"method": "r²SCAN+U", "program": "dft", "energy_above_hull_meV_per_atom": 0, "magnetic_order": "antiferromagnetic"}, "run_times": {"this_property": ["HSE06 single point (12 atoms, 3×3×3 k-mesh, spin-polarised): 16 s on 16 vCPUs (AMD EPYC).", "HSE06 DFPT permittivity and Born charges with their ground state (12 atoms, 3×3×3 k-mesh, further k-points of its own for the field's response, spin-polarised): 2.5 min on 16 vCPUs (AMD EPYC).", "Together these used 45 vCPU-minutes."]}}